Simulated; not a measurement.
{"formula": "SrTiO3", "space_group": "R-3c", "property": "point defect", "of": {"defect": "Nb on Ti's site"}, "method": {"name": "r²SCAN supercell at one k-point, searched from several starting structures in PBEsol, relaxed in VASP, given its energies by single points in our DFT code, corrected for its size, and set against HSE06's band edges", "program": "VASP 6.6.1 for the supercells' structures, with our DFT code for their energies, our DFT code for the band edges and the permittivity, and pydefect 0.10.1 for the correction", "known_error": "Twenty donors' levels were 0.15 eV from measured ones on average, but the seven deeper than 0.1 eV were 0.4 off and the worst 1.4; formation energies were 0.5 eV off for Schottky and Frenkel pairs, nearly all in halides, and a like calculation of neutral oxygen vacancies was 0.8 eV off. All those tests but the oxygen vacancies' had VASP's energies for the supercells, and not our DFT code's. The cells weren't relaxed again in our DFT code, which would usually change the energies only slightly."}, "notes": ["Only the nearest neighbours are listed, so longer bonds may be left out. In such a compound of Ti, HSE06's gap may be too wide as well as too narrow, and the levels' depths err with it. The edges' error also passes into the formation energies of charged states, and of those with a shallow or localised carrier.", "The remaining notes are on the crystal's structure and ground state.", "The gap in r²SCAN is typically 20 to 30% too narrow, by our tests."], "caution": "Some of these results are doubtful; see the notes after them.", "values": {"host_band_gap_eV": 3.4, "stable_charges": [1, 0], "further_charges_may_be_stable": true, "transition_levels": [{"charges": "+1/0", "above_valence_band_eV": 3.4, "below_conduction_band_eV": 0.0, "kind": "shallow donor"}], "formation_energy_with_fermi_level_at_valence_band_top_eV": {"+1": -3.27, "0": 0.13}, "formation_energy_with_fermi_level_in_mid_gap_eV": -1.57, "growth_for_these_energies": {"favours_the_defect": "most", "chemical_potentials_from_elements_at_0_K_eV": {"Nb": -1.6, "Ti": -3.12}, "in_equilibrium_with": ["solid Sr₃Ti₂NbO₉ from Alexandria"]}}, "structure": {"cell": {"a": 5.526, "c": 13.518}, "sites": [["Sr", "6a", 0, 0, 0.25], ["Ti", "6b", 0, 0, 0], ["O", "18e", 0.4815, 0, 0.25]], "relaxed_in": "r²SCAN", "starting_structure": "a calculated one from the Open Quantum Materials Database"}, "ground_state": {"method": "r²SCAN", "program": "our DFT code", "energy_above_hull_meV_per_atom": 0, "magnetic_order": "none"}, "notes_on_the_results": {"notes": ["By its imaginary polar vibration the perfect crystal would distort at 0 K, and these numbers are for the undistorted form.", "Charges from +1 to −1 were calculated, in a supercell of 60 atoms whose images lie 9.6 Å apart. There, at one mean-value k-point, away from Γ, VASP relaxed seven defect structures with PBEsol, and then, with r²SCAN, the best at each charge that the defect held. A relaxation stops, often at its first step in the second functional, once it is predicted to gain under 4 meV more in the first or 8 meV in the second, and that gain is counted. One that runs out of steps may have up to 50 meV left. The size correction (after Kumagai and Oba) uses a static permittivity taken as over 200. In our DFT code's perturbation theory with r²SCAN a polar vibration is imaginary, at 92i cm⁻¹, so the crystal has no static permittivity of its own, and that vibration is taken as real and very soft.", "Aligned by the mean electrostatic potential, HSE06's valence-band top lies 0.70 eV below r²SCAN's, and its conduction-band bottom 0.40 eV above r²SCAN's, whose gap is 2.31 eV with the supercell's settings. Unless it is said below, a deep level stays put while those edges move, so its depth changes by that edge's shift.", "The formation energies and levels are from single points in our DFT code with r²SCAN, at the same k-point, on the structures that VASP relaxed: the perfect cell's and the defect's at a charge of +1. The elements' energies are our DFT code's too, as the chemical potentials are. The structures, the spins, the orbitals that decide which states count and the band masses are VASP's. So are r²SCAN's own gap and band edges above.", "The level (+1/0) is shallow: no deeper state of its electron was found by a search that began in PBEsol, and a hydrogen-like model with a calculated band mass of 0.86 free-electron masses binds it by under 0.01 eV.", "At a charge of +1, it has 6 O at 1.98 Å, where Ti had 6 O at 1.96 Å.", "Where Nb has a partly filled d or f shell, its levels are less sure, since r²SCAN misplaces such a shell. At a charge of −1 the extra electrons spread widely from each of the search's usual starting structures that settled in PBEsol, whose conduction band lies too low. So two distorted starting structures were relaxed again at a k-point where that band lies 0.13 eV higher. None gave a settled structure with those electrons localised in the gap. A DX centre isn't ruled out.", "O₂ is taken as no richer than at 1000 K and 1 bar, and all else is at 0 K. With the Fermi level less than 3.27 eV above the valence-band top its energy is below zero, so it would form until it had pushed the Fermi level back."]}, "run_times": {"this_property": ["Our DFT code, r²SCAN single point, 4 runs: from 6 s (10 atoms, 4×4×4 k-mesh) to 37 s (60 atoms, 1 k-point, charged cell) on 4 vCPUs, summing to 69 s.", "Our DFT code, HSE06 single point (10 atoms, 4×4×4 k-mesh): 10 s on 16 vCPUs (AMD EPYC).", "Our DFT code, r²SCAN single point with band energies (10 atoms, 243 k-points, bands at 4 k-points): 7 s on 4 vCPUs (AMD EPYC).", "Our DFT code, r²SCAN DFPT Γ-point phonons, permittivity and Born charges with their ground state (10 atoms, 5×5×5 k-mesh, further k-points of its own for the field's response): 19 s on 16 vCPUs (AMD EPYC).", "pydefect, finite-size charge corrections, 8 runs: 2 to 4 s each on 4 vCPUs, summing to 23 s.", "Its runs, timed or not, include those on the perfect crystal, and any on an element, but not those behind its hull of competing phases."]}}